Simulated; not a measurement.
{"formula": "Y4CrGa12", "space_group": "Im-3m", "property": "relaxed structure and formation energy", "method": {"name": "r²SCAN", "program": "dft", "known_error": "On magnetic metals in our tests, it missed measured formation enthalpies by 0.08 eV per atom and volumes by 2% on average. Its competing phases and elements may have used any of our builds. Put on one zero, their energies agreed within 0.13 meV per atom in nine of ten, but about one magnetic run in fifty ended in another state."}, "notes": ["A learned potential took the relaxation's first steps, and DFT finished it. No distortion of lower symmetry was looked for, except any that an order of spins or orbitals brings, so the crystal may be unstable against one.", "The hull is built from a list of measured and predicted phases of these elements, in the same method. Most of those were relaxed by a learned potential and then loosely by DFT, which in a few left the potential's cell as it was.", "In our tests the cohesive energies of 22 transition metals missed by 0.4 eV per atom on average, and a compound carries its elements' errors in proportion.", "The states at the Fermi level are averaged over about 0.1 eV.", "A label such as Ga1 counts that element's sites, in the structure's order.", "Our list of phases has no other structure of this formula, so none was compared.", "r²SCAN puts the magnetic metals Cr, Fe and Co too low in energy beside many of their compounds, so one that has been made can seem unstable, most of all where that element is among its competing phases. In our tests, the formation energies of CoSb, Co₂P, Zr₂Co, HfCo₂, FeGe, FeSi and Cr₃Si lay about 0.1 to 0.2 eV per atom above measured ones, but those of Pt's alloys with Cr or Fe (CrPt₃, FePt, FePt₃ and Fe₃Pt) lay about as far below.", "r²SCAN can give a metal moments that are too large, or that the real one lacks, and can choose the wrong order."], "values": {"formation_energy_eV_per_atom": -0.542, "energy_above_hull_meV_per_atom": 34, "cohesive_energy_eV_per_atom": 3.72, "band_gap_eV": 0.0, "states_at_fermi_level_per_eV_per_atom": 0.33, "unenhanced_sommerfeld_coefficient_mJ_per_K2_per_mol_of_atoms": 0.78, "density_g_per_cm3": 6.47, "volume_Å3_per_atom": 18.78, "magnetic_order": "antiferromagnetic", "kind_of_order_is_decided_in_this_method": true, "net_moment_μB_per_formula_unit": 0.0, "dimensions_of_bonding": 3, "is_polar": false, "nearest_neighbours_Å": {"Cr–Ga": 2.59, "Ga–Ga": 2.75, "Y–Ga": 3.04}, "neighbours": {"Y": "12 Ga (6 at 3.04 and 6 at 3.08 Å) [distorted cuboctahedron]", "Cr": "6 Ga at 2.59 Å [octahedron]", "Ga1": "8 Ga (4 at 2.75 and 4 at 3.04 Å) and 4 Y at 3.04 Å [cuboctahedron]", "Ga2": "1 Cr at 2.59 Å, 4 Ga at 2.75 Å and 4 Y at 3.08 Å"}, "shortest_distances_of_other_pairs_Å": {"Y–Cr": 3.73}, "lowest_mixture_of_other_formulas": [{"formula": "YGa2", "space_group": "P6/mmm", "share_of_atoms": 0.706, "formation_energy_eV_per_atom": -0.773, "structure_is_from": "the Materials Project"}, {"formula": "CrGa4", "space_group": "Im-3m", "share_of_atoms": 0.294, "formation_energy_eV_per_atom": -0.105, "structure_is_from": "the Materials Project"}], "energy_above_that_mixture_meV_per_atom": 34}, "structure": {"cell": {"a": 8.611}, "sites": [["Y", "8c", 0.25, 0.25, 0.25], ["Cr", "2a", 0, 0, 0], ["Ga", "12d", 0.25, 0, 0.5], ["Ga", "12e", 0.3003, 0, 0]], "relaxed_in": "r²SCAN", "before_relaxation": {"source": "a calculated one from the Alexandria database", "space_group": "Im-3m", "cell": {"a": 8.642}, "sites": [["Y", "8c", 0.25, 0.25, 0.25], ["Cr", "2a", 0, 0, 0], ["Ga", "12d", 0.25, 0, 0.5], ["Ga", "12e", 0.2885, 0, 0]]}}, "notes_on_the_results": {"notes": ["The formation energy is relative to hcp Y (ferromagnetic in r²SCAN, unlike the real metal; the moments lower that metal by about 40 meV per Y atom), antiferromagnetic bcc Cr and α-Ga.", "The relaxed crystal is itself among the listed phases, one built by analogy with a form of Dy₄CrGa₁₂."]}, "run_times": {"relaxation_and_ground_state": ["The learned potential PET-OMat, first guess at the structure, which DFT may not use (17 atoms): 10 s on 4 vCPUs (AMD EPYC).", "r²SCAN single point, 2 runs (17 atoms, spin-polarised): 11 s (3×3×3 k-mesh) and 18 s (6×6×6 k-mesh, light settings) on 4 vCPUs (AMD EPYC).", "r²SCAN single point, 5 runs (spin-polarised): from 12 s (17 atoms, 256 k-points) to 46 s (34 atoms, 108 k-points, light settings) on 16 vCPUs (AMD EPYC), summing to 1.8 min.", "r²SCAN relaxation, 2 runs (spin-polarised): 16 s (17 atoms, 5×5×5 k-mesh, 6 steps) and 30 s (34 atoms, 54 k-points, 4 steps) on 16 vCPUs (AMD EPYC).", "r²SCAN relaxation (34 atoms, 54 k-points, spin-polarised, 4 steps): 3.5 min on 16 vCPUs (AMD EPYC).", "r²SCAN single point, 2 runs (34 atoms, 128 k-points, spin-polarised): 2.1 to 4.0 min each on 16 vCPUs (AMD EPYC).", "r²SCAN single point with band energies (34 atoms, 128 k-points, bands at 36 k-points, spin-polarised): 42 s on 16 vCPUs (AMD EPYC).", "Together these used 3.5 vCPU-hours."]}}